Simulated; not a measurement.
{"formula": "CoCu", "space_group": "R-3m", "property": "optical response and colour of a metal", "method": {"name": "r²SCAN", "program": "dft", "known_error": "In our tests on 21 metals, its reflectance near 633 nm missed the measured one by 4 percentage points in the median, but by 19 to 28 in copper, TiN and AuAl₂, and in an earlier test by 38 in VN."}, "notes": ["The spectrum is that of independent particles, without local fields or spin–orbit coupling. The free electrons' damping isn't calculated, but taken as 0.1 eV. The transitions between bands are smeared by 0.1 eV, and their lifetimes, which would smooth peaks and dips, are left out.", "A reflectance is a flat surface's at normal incidence, and the colour is that of its mirror reflection in daylight. They and ε are means over polarisations. The film is free-standing and has that mean ε, and the sunlight is AM1.5G. The sphere is far smaller than the wavelength, and a value for a range is a mean over photon energy.", "r²SCAN puts the filled d bands of Cu too high, so any transitions from them begin too low, in a true metal by some tenths of an eV. These are the figures of the magnetic order that is given, and can change much with that order. The plasma energy and colour can be far off if the moments are false.", "The lowest plasmon is taken as the first energy at which ε₁ rises through zero with an ε₂ under 2, or under 5 if that zero is sharp. The strongest peak of energy loss can lie far higher. Over 8 eV ε₁ often grazes zero, so the plasmon can be many eV wide, and another zero could have counted. Its energy hasn't been tested against measurement.", "The remaining notes are on the crystal's structure and ground state.", "r²SCAN puts the magnetic metals Cr, Fe and Co too low in energy beside many of their compounds, so one that has been made can seem unstable, most of all where that element is among its competing phases.", "r²SCAN can give a metal moments that are too large, or that the real one lacks, and can choose the wrong order."], "caution": "The crystal's structure or ground state is in some doubt; see the notes after the results.", "structure": {"cell": {"a": 2.497, "c": 49.344}, "sites": [["Co", "6c", 0, 0, 0.0608], ["Co", "6c", 0, 0, 0.3127], ["Cu", "6c", 0, 0, 0.1878], ["Cu", "6c", 0, 0, 0.4367]], "relaxed_in": "r²SCAN", "starting_structure": "a calculated one from the Open Quantum Materials Database"}, "values": {"unscreened_plasma_energy_of_free_electrons_eV": 7.06, "least_unscreened_plasma_energy_over_polarisations_eV": 6.48, "polarisation_of_plasmon_and_onset": "across c", "lowest_plasmon_eV": 11.36, "interband_onset_eV": null, "reflectance_percent": {"450 nm": 60, "550 nm": 67, "633 nm": 68, "650 nm": 69}, "permittivity_at_633_nm": {"ε1": -13, "ε2": 19}, "interband_ε2": {"0.5 eV": 75, "0.75 eV": 45, "1 eV": 36, "1.25 eV": 20, "1.5 eV": 18, "2 eV": 18, "3 eV": 11, "5 eV": 4.7}, "plasmonic_quality_−ε1/ε2_at_633_nm": 0.68, "colour_CIELAB": {"L*": 85, "a*": -1, "b*": 5, "C*": 5}, "sunlight_absorbed_by_an_opaque_piece_percent": 27, "daylight_through_a_10_nm_film_percent": 24, "width_of_hyperbolic_range_eV": 0.0, "absorption_of_a_small_sphere_in_water_um2_per_um3": {"400 to 700 nm": 18, "700 to 1350 nm": 3.6}, "mean_interband_ε2_from_800_to_2500_nm": 36}, "ground_state": {"method": "r²SCAN", "program": "dft", "energy_above_hull_meV_per_atom": 40, "magnetic_order": "ferromagnetic", "kind_of_order_is_decided_in_this_method": false}, "notes_on_the_results": {"notes": ["The free electrons' plasma energy is 7.06 eV (7.3 across c and 6.5 along c). The plasmon is given for light polarised across c, where the crystal conducts best. With the transitions between bands, the lowest plasmon lies at 11.36 eV, where that polarisation's ε₁ rises through zero and ε₂, with the free electrons' part, is 1.7.", "Up to 8 eV, the mean ε₂ of the transitions between bands has a local peak of 5.7 at 5.7 eV. For light polarised across c, the ε₂ of the transitions between bands is already over 1 at 0.3 eV, the lowest energy that is looked at, so no onset is given. A clear window, in which it stays under 1 just above the plasmon, is looked for only where the plasmon lies under 5 eV.", "At 633 nm, depending on the polarisation, it reflects 67% across c and 70% along c, a contrast of 2 points by the unrounded values.", "Between 0.5 and 5 eV, a small sphere of it in water absorbs with its most prominent peak at 4.70 eV, where its cross-section for each volume is 103 μm² per μm³ and ε is −2.3 + 4.5i for the polarisation that absorbs most. The sphere's plasmon needs ε₁ near −3.5 and a small ε₂.", "The remaining notes are on the crystal's structure and ground state.", "The magnetic order is undecided, since the lowest states are too close to rank with confidence."]}, "run_times": {"this_property": ["r²SCAN single point with independent-particle optics (8 atoms, 1,250 k-points, 625-point k-mesh for the optics, 130 bands, k·p interpolation between the k-points, spin-polarised): 82 s on 16 vCPUs (Intel Xeon)."]}}